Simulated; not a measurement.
{"material": "amorphous Hf₅₉Ti₃₁Si₁₀ oxide", "nominal_atomic_percent": {"Hf": 19.67, "O": 66.67, "Si": 3.33, "Ti": 10.33}, "how_its_cells_were_made": "The learned potential PET-MAD-S 1.6 cooled 6 melts of about 100 atoms (starting temperature 3900 to 4300 K) at 86 to 94 K/ps, with its pressure corrected to DFT's, to 45% of their starting temperature, and then to 300 K in a few ps. VASP, in r²SCAN+rVV10 without spin, then relaxed each glass's atoms and volume at 0 K. Springs kept the hot anions from pairing. So fast a quench leaves more disorder than a real glass has, and the composition may really crystallise or unmix.", "cell": "Number 1 of 6. One cell's values scatter about the glass's.", "atoms_in_the_cell": {"Hf": 20, "O": 66, "Si": 3, "Ti": 10}, "structure": {"method": "A learned potential's quench, last relaxed in r²SCAN+rVV10 by our DFT code.", "cubic_cell_side_angstrom": 10.652, "positions_angstrom": {"Hf": [[6.01, 5.89, 2.6], [8.5, 9.6, 5.46], [5.37, 2.05, 5.25], [0.89, 9.23, 4.47], [0.59, 6.14, 5.86], [9.11, 2.31, 6.02], [0.4, 4.82, 0.75], [4.44, 1.92, 8.43], [1.84, 10.29, 10.17], [7.77, 1.37, 3.21], [4.74, 5.65, 5.56], [8.54, 7.35, 9.5], [7.9, 6.14, 6.1], [6.64, 4.14, 8.46], [3.43, 0.42, 2.7], [6.84, 0.42, 10.19], [0.39, 1.7, 3.57], [9.98, 4.53, 8.53], [5.74, 9.04, 4.27], [6.02, 8.93, 7.89]], "O": [[1.82, 10.06, 6.15], [9.94, 8.37, 8.68], [1.71, 4.79, 4.56], [0.42, 10.61, 8.47], [4.26, 1.84, 1.56], [8.87, 0.4, 7.11], [2.03, 8.62, 9.03], [8.36, 3.95, 6.86], [7.36, 1.56, 5.28], [6.17, 5.43, 6.97], [0.16, 6.04, 2.37], [9.55, 3.54, 10.54], [4.11, 0.9, 6.41], [6.95, 1.8, 1.3], [5.92, 9.94, 0.93], [4.11, 3.65, 5.11], [10.27, 8.53, 5.95], [7.91, 7.75, 4.77], [7.37, 9.23, 9.41], [7.56, 7.59, 7.53], [2.37, 5.09, 1.44], [7.58, 10.07, 3.65], [6.12, 7.9, 2.62], [3.29, 9.97, 0.85], [3.7, 3.51, 9.55], [10.01, 8.52, 3.17], [0.99, 4.57, 7.08], [5.57, 5.28, 9.66], [6.5, 5.4, 4.47], [10.2, 6.08, 10.08], [0.48, 2.47, 5.47], [6.11, 2.7, 3.37], [2.45, 1.99, 3.98], [5.08, 7.59, 5.43], [0.42, 9.37, 0.61], [4.0, 5.9, 3.54], [9.18, 2.6, 3.92], [9.54, 5.76, 4.69], [9.43, 0.72, 1.96], [4.98, 0.4, 4.02], [9.98, 2.4, 8.04], [5.39, 4.23, 1.42], [0.33, 2.97, 1.95], [6.57, 9.75, 6.08], [4.61, 6.77, 1.02], [5.53, 0.14, 8.72], [2.93, 0.44, 8.52], [8.1, 5.32, 9.09], [7.97, 5.83, 2.21], [1.45, 10.56, 3.05], [1.12, 4.14, 9.56], [9.7, 6.13, 7.19], [2.84, 2.9, 7.26], [6.21, 2.4, 9.56], [8.92, 0.83, 9.87], [2.87, 6.02, 9.56], [5.68, 2.81, 7.12], [8.64, 8.15, 0.79], [1.0, 1.41, 10.6], [3.97, 9.06, 3.04], [1.59, 7.35, 4.24], [10.02, 0.16, 4.64], [3.47, 5.71, 7.17], [4.86, 7.73, 9.03], [1.63, 7.38, 7.03], [3.96, 9.03, 7.17]], "Si": [[5.61, 2.67, 1.8], [3.15, 10.4, 7.02], [9.73, 0.84, 8.43]], "Ti": [[4.16, 5.2, 0.02], [3.28, 7.38, 8.27], [2.23, 5.87, 3.14], [9.24, 6.68, 3.13], [9.64, 9.38, 1.57], [2.27, 3.18, 5.49], [4.77, 8.63, 1.37], [2.48, 4.43, 8.36], [0.6, 8.82, 7.67], [10.11, 1.96, 0.57]]}}, "density": {"method": "The volume that VASP's r²SCAN+rVV10 gave after the learned potential's quench.", "known_error": "It was 4% from the measured density (root mean square) in 45 oxide glasses and dense films.", "g_per_cm3": 7.13}, "thermal_conductivity": {"method": "Calculated by the harmonic theory of Allen and Feldman, in r²SCAN+rVV10 without spin, by our plane-wave PAW DFT code. That relaxed the cell's atoms again at its volume, to 0.003 eV/Å, and found its force constants by perturbation theory, at 500 eV and Γ. They were interpolated to 4×4×4 wavevectors, with the long-ranged forces of the Born charges. A mode's diffusivity sums its couplings to the others by the heat flux, and we gave that sum's delta function a Gaussian's standard deviation of 1.2 meV, which is four spacings of the lower half of the modes. The modes have Bose–Einstein statistics, and the structure is frozen at every temperature. Anharmonicity, the long free paths of sound waves, any electrons' heat and a film's interfaces are left out.", "known_error": "It usually reads low, and it failed its check on films. For about 55 bulk oxide glasses at room temperature, it gave a median 0.8 of the measured value, and 0.65 to 1.1 for eight in ten. About a quarter of those were measured as diffusivities, which we multiplied by our own heat capacities. For 19 oxide and nitride films the median was 0.8 too, but that range was 0.5 to 1.6, and it predicted the changes between one laboratory's films no better than assuming none. In–Zn and In–Ga–Zn oxides read 0.45 to 0.75, and no oxide of Hf or Zr could be checked. Other temperatures are nearly unchecked, and the cold values can be much lower still, as Si₃N₄'s was at 100 K.", "at_300_k_w_per_m_k": 0.804, "along_x_y_and_z_at_300_k_w_per_m_k": [0.816, 0.827, 0.768], "by_temperature_w_per_m_k": {"100 K": 0.372, "150 K": 0.527, "200 K": 0.647, "250 K": 0.737, "300 K": 0.804, "400 K": 0.889, "500 K": 0.937, "600 K": 0.967}}, "dielectric_response": {"method": "Perturbation theory in r²SCAN+rVV10 by our DFT code, on a shifted 2×2×2 mesh, with the ions' part from the harmonic modes at Γ. One soft mode can dominate that part in a cell.", "known_error": "These weren't themselves checked against measurements. In 356 oxide cells both constants were a median 2% above those of a method in VASP, whose static constant erred by about 25% against measured oxides. That one was 1.6 to 1.8 times too high for five of nine films with much La or Zr, and only 0.4 to 0.6 of the four highest measured constants, those of Nb₂O₅, SrTa₂O₆, LaLuO₃ and a bismuth borate.", "electronic_dielectric_constant": 4.4, "static_dielectric_constant": 19.4, "mean_born_charges_e": {"Hf": 5.07, "O": -2.42, "Si": 3.61, "Ti": 4.78}}, "run_times": ["r²SCAN+rVV10 relaxation, perturbation theory with a field and Allen–Feldman sums in our DFT code (99 atoms): 837 s on 16 vCPUs (AMD EPYC)."]}